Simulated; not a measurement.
{"formula": "RbHgICl2", "space_group": "Pmmn", "property": "relaxed structure and formation energy", "method": {"name": "r²SCAN+rVV10", "program": "dft"}, "notes": ["A learned potential took the relaxation's first steps, and DFT finished it. No distortion of lower symmetry was looked for, except any that an order of spins or orbitals brings, so the crystal may be unstable against one.", "The values with spin–orbit coupling rest on a further run, with no atom moved. All the others leave it out.", "The hull is built from a list of measured and predicted phases of these elements, in the same method. Most of those were relaxed by a learned potential and then loosely by DFT, which in a few left the potential's cell as it was.", "The formation energy is relative to bcc Rb, solid Hg, solid I₂ and Cl₂ molecules.", "Our list of phases has no other structure of this formula, so none was compared.", "The gap of a halide in r²SCAN+rVV10 is typically 25 to 35% too narrow, by our tests.", "With spin–orbit coupling a gap in r²SCAN+rVV10 is usually too narrow, so it needn't be nearer the real one than the gap without."], "caution": "Some of these results are doubtful; see the notes after them.", "values": {"formation_energy_eV_per_atom": -1.253, "energy_above_hull_meV_per_atom": 45, "cohesive_energy_eV_per_atom": 2.38, "band_gap_eV": 2.62, "gap_is_direct": true, "least_direct_gap_eV": 2.62, "density_g_per_cm3": 5.04, "volume_Å3_per_atom": 31.87, "magnetic_order": "none", "formation_energy_with_spin_orbit_eV_per_atom": -1.249, "band_gap_with_spin_orbit_eV": 2.46, "least_direct_gap_with_spin_orbit_eV": 2.46, "dimensions_of_bonding": 3, "is_polar": false, "nearest_neighbours_Å": {"Hg–Cl": 2.52, "Hg–I": 2.65, "Rb–Cl": 3.45}, "neighbours": {"Rb": "6 Cl (4 at 3.45 and 2 at 3.58 Å), 4 I (2 at 3.76 and 2 at 3.85 Å) and 4 Hg (2 at 3.84 and 2 at 3.90 Å)", "Hg": "2 Cl at 2.52 Å and 1 I at 2.65 Å [HgCl₂I, flat, with angles of 90 and 135°]", "I": "1 Hg at 2.65 Å and 4 Rb (2 at 3.76 and 2 at 3.85 Å)", "Cl": "1 Hg at 2.52 Å and 3 Rb (2 at 3.45 and 1 at 3.58 Å)"}, "lowest_mixture_of_other_formulas": [{"formula": "Rb4HgCl6", "space_group": "R-3c", "share_of_atoms": 0.367, "formation_energy_eV_per_atom": -1.927, "structure_is_by_analogy": true}, {"formula": "RbHgCl3", "space_group": "Pnma", "share_of_atoms": 0.333, "formation_energy_eV_per_atom": -1.474, "structure_is_by_analogy": true}, {"formula": "HgI2", "space_group": "Cmc2_1", "share_of_atoms": 0.3, "formation_energy_eV_per_atom": -0.332, "structure_is_from": "the Materials Project"}], "energy_above_that_mixture_meV_per_atom": 45}, "structure": {"origin_choice": 2, "cell": {"a": 5.591, "b": 7.222, "c": 7.892}, "sites": [["Rb", "2a", 0.25, 0.25, 0.245], ["Hg", "2b", 0.25, 0.75, 0.4099], ["I", "2b", 0.25, 0.75, 0.0744], ["Cl", "4e", 0.25, 0.5023, 0.6351]], "relaxed_in": "r²SCAN+rVV10", "before_relaxation": {"source": "a calculated one from the Alexandria database", "space_group": "P2_1/m", "cell": {"a": 8.009, "b": 6.204, "c": 8.73, "beta": 98.93}, "sites": [["Rb", "2e", 0.2378, 0.25, 0.1488], ["Hg", "2e", 0.1132, 0.25, 0.649], ["I", "2e", 0.4465, 0.25, 0.7626], ["Cl", "2e", 0.9149, 0.25, 0.8543], ["Cl", "2e", 0.9407, 0.25, 0.3844]]}}, "notes_on_the_results": {"notes": ["The crystal's relaxation moved far from the starting structure.", "The crystal's relaxation began in space group P2_1/m with 10 atoms in the primitive cell, and ended within 0.03 Å of the higher symmetry of space group Pmmn.", "No moments survive from a start with parallel spins.", "The band gap is direct, at Γ."], "on_the_method": {"known_error": "On compounds with a large volume per atom in our tests, it missed measured formation enthalpies by 0.06 eV per atom and volumes by 1.7% on average. Its competing phases and elements may have used any of our builds. Put on one zero, their energies agreed within 0.13 meV per atom in nine of ten, but about one magnetic run in fifty ended in another state."}}, "run_times": {"relaxation_and_ground_state": ["The learned potential PET-MAD, first guess at the structure, which DFT may not use (10 atoms): 12 s on 4 vCPUs (Intel Xeon).", "r²SCAN+rVV10 single point, 2 runs (10 atoms, 24 k-points): 14 s and 27 s (spin-polarised) on 4 vCPUs (Intel Xeon).", "r²SCAN+rVV10 relaxation, 3 runs (10 atoms): from 10 s (36 k-points, 2 steps) to 26 s (24 k-points, 17 steps) on 16 vCPUs (Intel Xeon), summing to 46 s.", "r²SCAN+rVV10 single point with band energies (10 atoms, 36 k-points, bands at 74 k-points): 19 s on 16 vCPUs (Intel Xeon).", "r²SCAN+rVV10 single point with band energies (10 atoms, 36 k-points, bands at 5 k-points): 12 s on 4 vCPUs (Intel Xeon).", "r²SCAN+rVV10+SOC single point with band energies, 2 runs (10 atoms, 24 k-points): 11 s (bands at 11 k-points) and 16 s (with a search for the band edges over many further k-points) on 16 vCPUs (Intel Xeon).", "Together these used 29 vCPU-minutes."]}}